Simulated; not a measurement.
{"formula": "CsCoRhS3", "space_group": "P2_1/m", "property": "refractive index and optical absorption", "method": {"name": "r²SCAN by independent particles, moved to HSE06's gap, without excitons, local fields, phonons or spin–orbit coupling", "program": "dft", "known_error": "We have no test on magnets, and in our tests on 54 other crystals with direct gaps over 1.2 eV, it missed the refractive index measured below the gap by 3% on average."}, "notes": ["HSE06 can open a false gap in a magnetic chalcogenide, pnictide or intermetallic compound of V, Cr, Fe, Co or Ni that is really a metal, or make a real gap far too wide: in one of our tests three times the measured one.", "The onsets share the error of HSE06's gap. In our tests on 44 magnetic insulators of 3d metals, HSE06 missed the measured gap, mostly an edge of absorption, by 0.7 eV on average, and was usually too wide.", "The remaining notes are on the crystal's structure and ground state.", "A non-collinear magnetic order, of which none was calculated, may be lower.", "r²SCAN's large moments can open a gap in a chalcogenide or pnictide of Fe, Co or Ni that is really a metal, as FeSe is, though a real gap may also be over twice as wide.", "r²SCAN can choose the wrong magnetic order, or give one to a crystal that really has none."], "caution": "Some of these results are doubtful; see the notes after them.", "values": {"refractive_index_at_long_wavelengths": 2.74, "electronic_permittivity": 7.51, "refractive_index_at_589_nm": 3.72, "refractive_index_at_589_nm_by_polarisation": {"nearly perpendicular to the bc plane": 2.54, "at 43° from b": 3.43, "at 43° from c": 4.84}, "birefringence_at_long_wavelengths": 0.66, "birefringence_at_589_nm": 2.303, "abbe_number": null, "onset_of_direct_absorption_at_1_per_μm_eV": 2.13, "onset_above_band_gap_eV": 0.08, "onset_of_direct_absorption_at_10_per_μm_eV": 2.15, "direct_absorption_at_589_nm_per_μm": 0, "efficiency_of_an_ideal_solar_cell_0.5_μm_thick_by_direct_absorption_percent": 19.0}, "structure": {"cell": {"a": 8.637, "b": 3.689, "c": 9.593, "beta": 116.43}, "sites": [["Cs", "2e", 0.0144, 0.25, 0.2545], ["Co", "2e", 0.514, 0.25, 0.5975], ["Rh", "2e", 0.4792, 0.25, 0.1496], ["S", "2e", 0.3582, 0.25, 0.8759], ["S", "2e", 0.6536, 0.25, 0.4357], ["S", "2e", 0.7076, 0.25, 0.8488]], "relaxed_in": "r²SCAN", "starting_structure": "a calculated one from the Alexandria database"}, "ground_state": {"method": "r²SCAN", "program": "dft", "energy_above_hull_meV_per_atom": 18, "magnetic_order": "antiferromagnetic"}, "notes_on_the_results": {"notes": ["Every transition is moved up by 1.32 eV, which makes the least direct gap 2.13 eV, as in HSE06. The band gap in HSE06 is 2.05 eV, and without phonons nothing is absorbed between the two.", "The transition across r²SCAN's least direct gap is forbidden or nearly so: its Kane energy 2|p|²/m is under 0.01 eV. The first transition at that point whose mean Kane energy is 1 eV or more lies 1.82 eV higher. But absorption is strong just above that gap, so the transition across the least direct gap doesn't describe the edge.", "The polarisations' onsets lie close together: their spread, from where one reaches 1 per μm to where all do, is 0.04 eV.", "Up to 9 eV, the mean ε₂, smoothed by 0.1 eV, has peaks of 4.6 at 2.3 eV, 9.7 at 4.0 eV and 5.2 at 7.5 eV.", "The mean index doesn't rise from 656 nm to 486, where it is 3.17 and 3.04, so it has no Abbe number.", "Sunlight (AM1.5G) offers 13.4 mA/cm² above the band gap of 2.05 eV, of which a film 500 nm thick on a mirror, with no reflection at its front, absorbs 11.8 by direct transitions. With only the radiative loss of a perfect absorber with that gap, a film's efficiency would be 19.0%. That is as uncertain as the absorption near the edge.", "The shift exceeds the gap that it corrects, so the strength of the absorption near the edge is uncertain. Where that absorption is strong, the index is uncertain too, even at long wavelengths. In a magnet one shift for all transitions is crude, and those within an ion's own shell, which colour many such crystals, are missing. Its magnetic order, with its orbitals, has less symmetry than the given structure, and so adds to any difference between polarisations. Domains, or warmth, would average that part out.", "The remaining notes are on the crystal's structure and ground state.", "In its magnetic order, a distortion strains the crystal by up to 1.9% and shifts atoms by up to 0.07 Å, which is averaged out in the structure that is given."]}, "run_times": {"this_property": ["HSE06 single point with band energies, 2 runs (24 atoms, 18 k-points, bands at 8 k-points, spin-polarised): 77 s to 2.1 min each on 32 vCPUs.", "PBEsol+U single point, 2 runs (24 atoms, 8 k-points, spin-polarised): 18 to 19 s each on 4 vCPUs.", "PBEsol+U search for the lowest filling of the orbitals (24 atoms, 8 k-points, spin-polarised, light settings): 3.4 min on 4 vCPUs (Intel Xeon).", "r²SCAN single point with independent-particle optics (24 atoms, 72 k-points, 264 bands, k·p interpolation between the k-points, spin-polarised): 1.7 min on 16 vCPUs (AMD EPYC).", "r²SCAN single point with independent-particle optics (24 atoms, 72 k-points, 1 k-point for the optics, 75 empty bands, spin-polarised): 4.4 min on 16 vCPUs (Intel Xeon).", "Together these used 3.7 vCPU-hours."]}}